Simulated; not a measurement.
{"formula": "ZnMoO4", "space_group": "P-1", "property": "infrared spectrum", "method": {"name": "r²SCAN, from the harmonic vibrations at Γ and the Born charges", "program": "dft", "known_error": "In our tests of r²SCAN on 200 measured infrared and Raman lines of 41 crystals, half of the frequencies were within 1.6% and nine in ten within 7%, soft ones worst, but no intensity was compared with a measurement."}, "notes": ["By symmetry, the optical modes are 54Ag, seen in Raman spectra alone; and 51Au, seen in infrared spectra alone.", "The remaining notes are on the crystal's structure and ground state.", "In a wide-gap oxide of Ti, V, Nb, Ta, Mo or W, the gap in r²SCAN is typically 0 to 15% below the measured edge of absorption, by our tests."], "structure": {"cell": {"a": 6.955, "b": 8.34, "c": 9.695, "alpha": 96.58, "beta": 107.02, "gamma": 101.71}, "sites": [["Zn", "2i", 0.0322, 0.1144, 0.2877], ["Zn", "2i", 0.2537, 0.6952, 0.9099], ["Zn", "2i", 0.4662, 0.3056, 0.512], ["Mo", "2i", 0.0226, 0.2964, 0.625], ["Mo", "2i", 0.3003, 0.3969, 0.1602], ["Mo", "2i", 0.4943, 0.0108, 0.2433], ["O", "2i", 0.0221, 0.123, 0.7141], ["O", "2i", 0.0487, 0.2681, 0.1432], ["O", "2i", 0.1425, 0.2723, 0.4837], ["O", "2i", 0.1523, 0.4805, 0.7531], ["O", "2i", 0.2347, 0.7005, 0.4612], ["O", "2i", 0.2546, 0.5619, 0.0725], ["O", "2i", 0.2643, 0.867, 0.7625], ["O", "2i", 0.3396, 0.9048, 0.0699], ["O", "2i", 0.3507, 0.1372, 0.3181], ["O", "2i", 0.441, 0.289, 0.0768], ["O", "2i", 0.4467, 0.4775, 0.3501], ["O", "2i", 0.4501, 0.135, 0.6465]], "relaxed_in": "r²SCAN", "starting_structure": "a measured one from the Crystallography Open Database"}, "values": {"infrared_active_lines": 51, "strongest_line_cm-1": 739, "its_intensity_km_per_mol": 775, "total_intensity_km_per_mol": 4096, "highest_polar_longitudinal_frequency_cm-1": 1004, "lines": [{"frequency_cm-1": 53, "symmetry": "Ag", "relative_intensity": null, "raman_active": true, "kinetic_energy": "Mo 39%, O 38%, Zn 23%", "motion": "shifts MoO₄ groups"}, {"frequency_cm-1": 739, "symmetry": "Au", "relative_intensity": 100, "raman_active": false, "kinetic_energy": "O 78%, Mo 22%", "motion": "stretches Mo–O antisymmetrically"}, {"frequency_cm-1": 755, "symmetry": "Au", "relative_intensity": 79, "raman_active": false, "kinetic_energy": "O 81%, Mo 19%", "motion": "stretches Mo–O antisymmetrically"}, {"frequency_cm-1": 790, "symmetry": "Au", "relative_intensity": 34, "raman_active": false, "kinetic_energy": "O 81%, Mo 18%", "motion": "stretches Mo–O antisymmetrically"}, {"frequency_cm-1": 866, "symmetry": "Au", "relative_intensity": 24, "raman_active": false, "kinetic_energy": "O 81%, Mo 19%", "motion": "stretches Mo–O antisymmetrically"}, {"frequency_cm-1": 893, "symmetry": "Au", "relative_intensity": 41, "raman_active": false, "kinetic_energy": "O 84%, Mo 16%", "motion": "stretches Mo–O antisymmetrically"}, {"frequency_cm-1": 909, "symmetry": "Au", "relative_intensity": 32, "raman_active": false, "kinetic_energy": "O 88%", "motion": "stretches Mo–O"}, {"frequency_cm-1": 924, "symmetry": "Au", "relative_intensity": 42, "raman_active": false, "kinetic_energy": "O 87%", "motion": "stretches Mo–O antisymmetrically"}, {"frequency_cm-1": 949, "symmetry": "Au", "relative_intensity": 34, "raman_active": false, "kinetic_energy": "O 95%", "motion": "stretches Mo–O"}, {"frequency_cm-1": 996, "symmetry": "Au", "relative_intensity": 2, "raman_active": false, "kinetic_energy": "O 89%", "motion": "stretches Mo–O"}], "all_absorbing_lines_cm-1": [78, 80, 89, 95, 100, 106, 109, 130, 139, 150, 157, 160, 164, 173, 186, 192, 207, 212, 218, 233, 236, 249, 257, 266, 281, 289, 298, 305, 315, 323, 338, 340, 350, 360, 376, 387, 409, 428, 450, 739, 755, 790, 796, 847, 866, 893, 909, 924, 949, 960, 996], "their_relative_intensities": [0, 0, 0, 0, 0, 0, 1, 2, 3, 2, 12, 8, 1, 0, 9, 5, 9, 2, 2, 2, 4, 1, 5, 2, 0, 3, 1, 6, 4, 3, 1, 3, 0, 2, 1, 2, 3, 15, 5, 100, 79, 34, 8, 2, 24, 41, 32, 42, 34, 11, 2]}, "ground_state": {"method": "r²SCAN", "program": "dft", "energy_above_hull_meV_per_atom": 0, "magnetic_order": "none"}, "notes_on_the_results": {"notes": ["The Born charges, as means over directions and each element's atoms, are 2.84 for Zn, 4.04 for Mo and −1.72 for O.", "The lines are at their harmonic, transverse frequencies. Stability away from Γ wasn't calculated. Only some are described one by one, mostly the strongest. Intensities are areas, averaged over directions and for a mole of the formula as it's written. A relative one has the largest as 100, and is null where symmetry forbids the line. Only the main shares of the kinetic energy are given."]}, "run_times": {"this_property": ["r²SCAN DFPT Γ-point phonons, permittivity and Born charges with their ground state (36 atoms, 24 k-points): 7.4 min on one H100 GPU."]}}